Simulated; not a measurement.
{"formula": "NiSi3P3", "space_group": "P2_1", "property": "surface energy and work function", "of": {"face": "(1 0 0)", "terminations": ["SiP, with Si at 0.10 Å beneath it as cut", "Si, with 2 P at 0.26 Å beneath it as cut"]}, "method": {"name": "r²SCAN on a slab", "program": "dft", "known_error": "In our r²SCAN tests, work functions were 0.2 eV too low on average and up to 0.7 (37 faces of 16 crystals), and five elements' mean surface energies within 21% of measurement; compounds' are untested."}, "notes": ["The slab has no spin, so any moment that Ni would take up at the face is left out.", "The surface stress is rough: in our test on one face of a metal, it went from 0.8 to 1.9 N/m with the mesh and the thickness.", "The slab's two sides differ, so its energy and stress are their means, and any pair of numbers is in the order of the terminations.", "The slab is bare and stoichiometric. A learned potential (PET-OMat) chose its cut and starting positions, from which r²SCAN relaxed it, with its middle held. A reconstruction may have been missed, and no other thickness was tried."], "values": {"mean_surface_energy_J_per_m2": 0.82, "work_function_eV": [5.2, 5.21], "mean_tensile_surface_stress_averaged_over_directions_N_per_m": 3.0, "outer_atoms_move_out_from_slab_middle_A": [{"P": 0.07, "Si": 0.18}, {"Si": -0.05}]}, "structure": {"cell": {"a": 5.89, "b": 5.874, "c": 12.852, "beta": 90.16}, "sites": [["Ni", "2a", 0.0014, 0, 0.3776], ["Ni", "2a", 0.4828, 0.0605, 0.8836], ["Si", "2a", 0.0628, 0.5094, 0.9298], ["Si", "2a", 0.0915, 0.3738, 0.4533], ["Si", "2a", 0.1679, 0.4855, 0.1818], ["Si", "2a", 0.3582, 0.9632, 0.4302], ["Si", "2a", 0.3743, 0.9665, 0.7196], ["Si", "2a", 0.4711, 0.9319, 0.1737], ["P", "2a", 0.027, 0.1157, 0.6763], ["P", "2a", 0.1183, 0.1229, 0.9257], ["P", "2a", 0.1298, 0.0991, 0.2149], ["P", "2a", 0.3565, 0.5814, 0.6795], ["P", "2a", 0.4052, 0.6737, 0.9503], ["P", "2a", 0.4396, 0.5706, 0.4279]], "relaxed_in": "r²SCAN", "starting_structure": "a guess, made by putting other elements into another crystal's structure, and relaxing or resizing it with learned potentials", "slab": {"atoms": 56, "thickness_A": 11.8, "surface_cell": {"a": 5.87, "b": 12.85, "gamma": 90.0}}}, "ground_state": {"method": "r²SCAN", "program": "dft", "energy_above_hull_meV_per_atom": 76, "magnetic_order": "none"}, "notes_on_the_results": {"notes": ["The cut breaks 5.3 Si–P (2.25 to 2.38 Å), 2.6 Ni–P (2.25 to 2.28 Å) and 2.6 Ni–Si (2.22 to 2.27 Å) bonds per nm², for the two new faces together.", "Another cut of this face gives 0.88 J/m², as the mean of its two sides.", "The remaining notes are on the crystal's structure and ground state.", "The ground state's Fermi level lies about 0.5 eV above a gap of about 1.0 eV, with 4 electrons between them for every 28 atoms."]}, "run_times": {"this_property": ["The learned potential PET-OMat, first guess at the structure, which DFT may not use (28 atoms): 6 s on 4 vCPUs (AMD EPYC).", "The learned potential PET-OMat, screening and relaxations of candidate slabs, 3 runs (at most 112 atoms): from 92 s (1 face) to 9.3 min (13 faces) on 16 vCPUs, summing to 14 min.", "r²SCAN relaxation in a fixed cell, 6 runs (cell with vacuum): from 34 s (28 atoms, 49 k-points, 7 steps) to 8.3 min (112 atoms, 14 k-points, 13 steps) on 16 vCPUs (AMD EPYC), summing to 15 min.", "r²SCAN single point, 11 runs: from 33 s (28 atoms, 100 k-points, cell with vacuum) to 4.8 min (112 atoms, 30 k-points, cell with vacuum) on 16 vCPUs (AMD EPYC), summing to 20 min.", "r²SCAN single point with band energies (56 atoms, 50 k-points, bands at 22 k-points, cell with vacuum): 1.7 min on 16 vCPUs (AMD EPYC).", "Together these used 14 vCPU-hours.", "These runs were for 6 cuts of its faces together."]}}